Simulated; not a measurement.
{"formula": "TiMn4Al3", "space_group": "P4/mmm", "property": "optical response and colour of a metal", "method": {"name": "r²SCAN", "program": "dft", "known_error": "In our tests on 21 metals, its reflectance near 633 nm missed the measured one by 4 percentage points in the median, but by 19 to 28 in copper, TiN and AuAl₂, and in an earlier test by 38 in VN."}, "notes": ["The spectrum is that of independent particles, without local fields or spin–orbit coupling. The free electrons' damping isn't calculated, but taken as 0.1 eV. The transitions between bands are smeared by 0.1 eV, and their lifetimes, which would smooth peaks and dips, are left out.", "A reflectance is a flat surface's at normal incidence, and the colour is that of its mirror reflection in daylight. They and ε are means over polarisations. The film is free-standing and has that mean ε, and the sunlight is AM1.5G. The sphere is far smaller than the wavelength, and a value for a range is a mean over photon energy.", "These are the figures of the magnetic order that is given, and can change much with that order. The plasma energy and colour can be far off if the moments are false.", "The lowest plasmon is taken as the first energy at which ε₁ rises through zero with an ε₂ under 2, or under 5 if that zero is sharp. The strongest peak of energy loss can lie far higher. Over 8 eV ε₁ often grazes zero, so the plasmon can be many eV wide, and another zero could have counted. Its energy hasn't been tested against measurement.", "The remaining notes are on the crystal's structure and ground state.", "r²SCAN can give a metal moments that are too large, or that the real one lacks, and can choose the wrong order.", "r²SCAN's large moments on Mn made several metals' volumes over 5% too large in our tests."], "structure": {"cell": {"a": 3.095, "c": 11.857}, "sites": [["Ti", "1a", 0, 0, 0], ["Mn", "2h", 0.5, 0.5, 0.1257], ["Mn", "2h", 0.5, 0.5, 0.3765], ["Al", "1b", 0, 0, 0.5], ["Al", "2g", 0, 0, 0.249]], "relaxed_in": "r²SCAN", "starting_structure": "a calculated one from the Alexandria database"}, "values": {"unscreened_plasma_energy_of_free_electrons_eV": 4.69, "least_unscreened_plasma_energy_over_polarisations_eV": 3.47, "polarisation_of_plasmon_and_onset": "across c", "lowest_plasmon_eV": 17.37, "interband_onset_eV": null, "reflectance_percent": {"450 nm": 46, "550 nm": 50, "633 nm": 52, "650 nm": 52}, "permittivity_at_633_nm": {"ε1": 1.0, "ε2": 19}, "interband_ε2": {"0.5 eV": 51, "0.75 eV": 28, "1 eV": 20, "1.25 eV": 22, "1.5 eV": 20, "2 eV": 19, "3 eV": 13, "5 eV": 7.2}, "colour_CIELAB": {"L*": 76, "a*": 0, "b*": 4, "C*": 4}, "sunlight_absorbed_by_an_opaque_piece_percent": 44, "daylight_through_a_10_nm_film_percent": 26, "width_of_hyperbolic_range_eV": 0.0, "absorption_of_a_small_sphere_in_water_um2_per_um3": {"400 to 700 nm": 16, "700 to 1350 nm": 6.7}, "mean_interband_ε2_from_800_to_2500_nm": 26}, "ground_state": {"method": "r²SCAN", "program": "dft", "energy_above_hull_meV_per_atom": 52, "magnetic_order": "ferrimagnetic"}, "notes_on_the_results": {"notes": ["The free electrons' plasma energy is 4.69 eV (5.2 across c and 3.5 along c). The plasmon is given for light polarised across c, where the crystal conducts best. That polarisation's ε₁ first rises through zero at 1.54 eV, but with an ε₂ of 18 that is too damped to count as a plasmon. The lowest zero that is sharp, or has little loss, is the plasmon at 17.37 eV.", "Up to 8 eV, the mean ε₂ of the transitions between bands has a local peak of 9.3 at 7.0 eV. For light polarised across c, the ε₂ of the transitions between bands is already over 1 at 0.3 eV, the lowest energy that is looked at, so no onset is given. A clear window, in which it stays under 1 just above the plasmon, is looked for only where the plasmon lies under 5 eV.", "The absorption of a small sphere of it in water has no strong, clear peak between 0.5 and 5 eV, but rises to 65 μm² per μm³ by 5 eV. The sphere's plasmon needs ε₁ near −3.5 and a small ε₂.", "From 2.91 eV to 3.96 eV, ε₁ is negative for one polarisation and positive for another, and that is the widest of several such stretches. But to count as hyperbolic it has to be larger in size than ε₂ in both, and no such range is 0.05 eV wide. Within that stretch it comes nearest at 3.32 eV, where ε is −0.69 + 13i across c and 0.73 + 13i along c."]}, "run_times": {"this_property": ["r²SCAN single point with independent-particle optics (8 atoms, 726 k-points, 363-point k-mesh for the optics, 109 bands, k·p interpolation between the k-points, spin-polarised): 1.9 min on 4 vCPUs (AMD EPYC)."]}}